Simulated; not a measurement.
{"formula": "Ba2Ti13O22", "space_group": "P2_1", "property": "vacancy", "of": {"defect": "Ti vacancy", "charge": 0}, "method": {"name": "r²SCAN+U (U = 1.4 eV on Ti) supercell, relaxed in a fixed cell", "program": "dft", "known_error": ""}, "notes": ["Only the neutral defect was calculated, though in a crystal with a gap a charged one may cost less.", "An element's sites are numbered in the order in which the structure lists them.", "The remaining notes are on the crystal's structure and ground state.", "r²SCAN+U can choose the wrong magnetic order, or give one to a crystal that really has none.", "A U can give moments to a compound with one d electron that really has none, as it does the metal SrVO₃, and VO₂, whose ions really pair.", "With a U, an order of the d orbitals can distort a crystal far more than it really does."], "caution": "Some of these results are doubtful; see the notes after them.", "values": {"formation_energy_with_its_atom_put_in_its_element_eV": null, "element_as": null, "change_of_net_moment_muB": null}, "structure": {"cell": {"a": 7.821, "b": 14.127, "c": 7.827, "beta": 98.16}, "sites": [["Ba", "2a", 0.0784, 0, 0.0786], ["Ba", "2a", 0.4183, 0.826, 0.4208], ["Ti", "2a", 0.0094, 0.9139, 0.4899], ["Ti", "2a", 0.062, 0.2312, 0.3106], ["Ti", "2a", 0.0839, 0.749, 0.0792], ["Ti", "2a", 0.1803, 0.2634, 0.6845], ["Ti", "2a", 0.1818, 0.0663, 0.6803], ["Ti", "2a", 0.1908, 0.5938, 0.4406], ["Ti", "2a", 0.2539, 0.4142, 0.2514], ["Ti", "2a", 0.3108, 0.7617, 0.8124], ["Ti", "2a", 0.3133, 0.2335, 0.0462], ["Ti", "2a", 0.3193, 0.5653, 0.8133], ["Ti", "2a", 0.4144, 0.0769, 0.4168], ["Ti", "2a", 0.4464, 0.5948, 0.1909], ["Ti", "2a", 0.4877, 0.9122, 0.0107], ["O", "2a", 0.0309, 0.8381, 0.2769], ["O", "2a", 0.0369, 0.1631, 0.5359], ["O", "2a", 0.0379, 0.4944, 0.2917], ["O", "2a", 0.113, 0.3126, 0.0996], ["O", "2a", 0.1236, 0.6652, 0.8641], ["O", "2a", 0.1253, 0.1682, 0.878], ["O", "2a", 0.138, 0.8188, 0.6476], ["O", "2a", 0.149, 0.5089, 0.6418], ["O", "2a", 0.2084, 0.3355, 0.4575], ["O", "2a", 0.2303, 0.9911, 0.4686], ["O", "2a", 0.2539, 0.6701, 0.2518], ["O", "2a", 0.2564, 0.1533, 0.2595], ["O", "2a", 0.2675, 0.8363, 0.0279], ["O", "2a", 0.2972, 0.4933, 0.041], ["O", "2a", 0.3552, 0.01, 0.8548], ["O", "2a", 0.3613, 0.3218, 0.845], ["O", "2a", 0.3747, 0.6585, 0.6224], ["O", "2a", 0.3765, 0.1591, 0.6265], ["O", "2a", 0.4087, 0.513, 0.4049], ["O", "2a", 0.4631, 0.993, 0.23], ["O", "2a", 0.4653, 0.332, 0.2044], ["O", "2a", 0.4677, 0.6653, 0.9626]], "relaxed_in": "r²SCAN+U (U = 1.4 eV on Ti)", "starting_structure": "a measured one from the Crystallography Open Database"}, "ground_state": {"method": "r²SCAN+U", "program": "dft", "energy_above_hull_meV_per_atom": 0, "magnetic_order": "antiferromagnetic"}, "notes_on_the_results": {"notes": ["Those differ slightly, which adds to the error of any difference between the runs, and can by itself fail a check.", "Its energy isn't settled. It changes the moments of atoms over 5.0 Å away by up to 0.6 μB, so the supercell has left the crystal's magnetic state. It changes how the orbitals are filled over 5.0 Å away, so the supercell has left the crystal's state. In a supercell of 148 atoms that repeats every 10.2 Å, the calculation gave 1.78 eV for the vacancy on Ti4, against Ti's fitted energy. A lone vacancy's energy in this crystal may be very different, so nothing here counts as a value. A learned potential (PET-OMat) gave DFT its first guess. Five further starting structures for DFT, on one of the sites, had a new bond or two between the vacancy's anions, or one anion moved into the empty site. Those gave no clearly lower form.", "The remaining notes are on the crystal's structure and ground state.", "The crystal's relaxation began in space group Cmce with 74 atoms in the primitive cell, and didn't keep that symmetry.", "The lowest calculated mixture of competing phases rests on the fitted energy of Ti, with which that metal's compounds are usually off by 0.1 eV for each of its atoms, and seldom by over 0.3. Alloys and other metal-rich compounds of Ti are left out in r²SCAN+U, and one of them might lower the mixture.", "Against the structure on which the magnetic orders were first compared, the lowest one's relaxation shifts atoms by up to 0.16 Å."]}, "run_times": {"this_property": ["Choice of a supercell: 2 s on 16 vCPUs (AMD EPYC).", "The learned potential PET-OMat, relaxations of a supercell with a vacancy (147 atoms, 13 defect positions): 15 min on 16 vCPUs (AMD EPYC).", "r²SCAN+U relaxation in a fixed cell, 67 runs (8 k-points, spin-polarised): from 8.4 min (147 atoms, 7 steps) to 55 min (147 atoms, 43 steps) on 16 vCPUs (AMD EPYC), summing to 26 h.", "r²SCAN+U relaxation in a fixed cell, 2 runs (147 atoms, 8 k-points, spin-polarised): 22 min (17 steps) and 22 min (31 steps) on 32 vCPUs (AMD EPYC).", "r²SCAN+U single point, 10 runs (spin-polarised): from 69 s (74 atoms, 16 k-points) to 11 min (147 atoms, 24 k-points) on 16 vCPUs, summing to 75 min.", "r²SCAN+U relaxation in a fixed cell, 2 runs (147 atoms, 8 k-points, spin-polarised): 80 min (9 steps) and 6.1 h (11 steps) on 32 vCPUs (AMD EPYC).", "r²SCAN+U relaxation in a fixed cell, with its SCF unconverged (147 atoms, 8 k-points, spin-polarised): 35 min on 32 vCPUs (AMD EPYC).", "Together these used 713 vCPU-hours.", "Its runs, timed or not, include those on the perfect crystal, but not any shared ones behind its element's energy."]}}